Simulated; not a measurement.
{"material": "amorphous SiO₂/largely crystalline HfO₂ with an oxide layer of 50% Sr and 50% V", "family": "dipole layers between amorphous silica and largely crystalline hafnia", "design": {"dopant": "V", "codopant": "Sr", "share": 50}, "added_cations_1e14_per_cm2": {"Sr": 3.63, "V": 3.63}, "method": "Learned potentials made this structure. NEP89 quenched the two films, and PET-MAD relaxed them, and then, with every mass set to 25 u, melted the middle of the stack at 5000 K, held it at 3200 K for 4.5 ps, cooled it to 1400 K in 9 ps and then to 100 K, and relaxed it. r²SCAN at 500 eV (PAW, Γ point, dipole correction) then relaxed it for up to 12 steps, towards 0.12 eV/Å. Atoms tagged 0 stayed where the potentials put them, and those tagged 2 moved as one body. The undoped stacks' and crystalline oxides' values were calculated beforehand in the DFT code, with the same PAW files. A threshold shift is the vacuum step of a blank, which is the same stack with a layer of HfO₂, less this stack's.", "check_against_measurements": "This method missed its check: for six elements, differences between mean shifts were 0.32 V off, where 0.25 was allowed and predicting no change gives 0.44. That supports a large change's direction, and not its size. The other quantities are unchecked. Measured with Sr alone, in other stacks: the most negative of five caps of unknown dose (Kirsch et al., Applied Physics Letters, 2008), whose shifts were 0.25 to 0.6 V in size (Sivasubramani et al., VLSI Symposium 2007). No measured shift was compared for V.", "limits": "There is no silicon channel, gate metal or fixed charge, and the layer was put at the interface by hand. The potentials have no explicit long-range electrostatics. PET-MAD's energies favour large dipoles more than r²SCAN's do, so it probably exaggerates differences between layers. The slab's free faces can set its gap. The melt's height is fixed by an assumed volume for each oxide, which the added thickness mostly repeats.", "note": "This is one small glass. Its step scatters from glass to glass by 0.6 to 1.2 V, depending on the layer, so only the mean of many is a prediction. A state's shares are as the DFT code divides it among the atoms, and another division would give other shares.", "zero_of_the_shifts": "The blank only adds HfO₂ to HfO₂, which should shift nothing, yet its vacuum step lies 0.26 ± 0.05 V from that of the stack with no layer, for an unknown cause. So the zero of these shifts is unsure by about that much, and those from the blank were mostly more negative than the measured ones.", "threshold_shift_of_all_cells_V": {"mean": -0.648, "standard_error": 0.08, "cells": 126, "mean_from_the_stack_with_no_layer": -0.387}, "r2SCAN": {"vacuum_step_hafnia_less_silica_eV": -1.277, "slab_gap_eV": 2.072, "highest_filled_state_shares": {"Si": 0.0, "O": 0.93, "Hf": 0.05, "Sr": 0.0, "V": 0.02}, "lowest_empty_state_shares": {"Si": 0.0, "O": 0.26, "Hf": 0.02, "Sr": 0.0, "V": 0.72}, "threshold_shift_V": -0.416, "largest_force_left_eV_per_angstrom": 0.726, "dopants": {"Sr": {"effective_coordination_number": 5.85, "oxygen_bond_angstrom": 2.578, "share_of_its_oxygens_on_Si": 0.48, "share_of_its_oxygens_on_Hf": 0.43}, "V": {"effective_coordination_number": 3.96, "oxygen_bond_angstrom": 1.729, "share_of_its_oxygens_on_Si": 0.06, "share_of_its_oxygens_on_Hf": 0.62}}, "Si_O_Si_bridges": 44, "oxygens_on_one_Si": 8, "O_O_bonds": 0}, "structure_from_the_learned_potentials": {"cell_angstrom": [10.5, 10.5, 30.0], "elements": "Si O O O O O Si O O O O O Si Si O Si O O O Si O O O Si O Si Si Si O O Si Si O Si Si Si O O O Si Si O Si O O Si O O O O O Si O Si O O O O Si O Si O Si O O O O O O O O O O O O O O O Hf Hf O O O O O Hf Hf Hf Hf O O O O O O O Hf O Hf Hf O Hf O Hf Hf O O O O O Hf O O O O O O Hf O O O Hf O O Hf Hf O Hf O O Hf O Hf Hf O Hf O O O O O O Hf Hf O O Sr O Sr V O O V O O O O O O V O Sr Sr V O O", "tags": "1101111100111111100001001000011101100010000010000010101010100010111001111112221212212121112122112122222122211121121221121211111222122122111222111111111111111111111111", "positions_angstrom": [[9.991, 1.316, 11.962], [1.122, 5.613, 13.321], [5.498, 1.942, 8.003], [8.28, 6.442, 11.963], [9.043, 0.09, 12.243], [3.702, 7.637, 10.394], [2.519, 6.72, 9.698], [3.656, 1.355, 12.565], [8.62, 5.064, 6.904], [3.021, 6.167, 8.21], [2.063, 1.837, 14.38], [7.599, 3.951, 11.317], [5.097, 8.33, 10.888], [6.384, 3.243, 12.186], [9.483, 6.378, 15.298], [8.578, 2.633, 14.195], [5.223, 4.22, 12.582], [2.45, 4.68, 6.001], [6.457, 4.384, 8.232], [3.416, 8.642, 6.465], [3.221, 0.674, 7.643], [8.307, 5.749, 9.45], [1.993, 8.897, 7.261], [6.089, 3.212, 7.181], [8.49, 4.105, 14.831], [8.752, 9.887, 7.526], [2.376, 6.126, 6.695], [6.188, 8.374, 8.016], [5.011, 3.895, 6.178], [3.743, 1.372, 10.041], [1.125, 4.84, 11.905], [4.609, 0.966, 11.338], [9.232, 0.253, 6.226], [8.582, 5.177, 10.951], [8.053, 5.575, 15.338], [0.744, 7.982, 7.787], [3.233, 3.182, 7.996], [9.786, 8.64, 7.698], [1.162, 7.595, 9.342], [7.53, 5.58, 8.02], [8.826, 3.444, 6.805], [0.48, 1.343, 7.844], [0.002, 1.269, 6.284], [3.533, 9.895, 5.434], [2.134, 5.63, 10.836], [3.462, 3.5, 6.397], [7.404, 2.807, 6.334], [4.726, 8.61, 7.398], [8.807, 0.345, 8.845], [3.287, 2.171, 5.49], [5.725, 7.397, 12.109], [3.953, 1.818, 8.545], [1.061, 0.85, 12.22], [2.821, 0.724, 6.037], [1.849, 3.38, 12.132], [9.991, 2.781, 5.877], [5.94, 1.857, 11.362], [9.069, 2.975, 8.347], [7.166, 7.132, 12.941], [6.768, 6.92, 7.598], [9.789, 1.638, 8.904], [0.836, 6.633, 6.857], [2.15, 1.906, 12.751], [7.237, 9.408, 7.352], [4.922, 9.864, 11.425], [10.12, 1.903, 10.437], [10.161, 4.838, 11.173], [3.229, 7.18, 5.784], [1.272, 0.677, 5.523], [7.426, 5.509, 16.816], [9.696, 2.578, 12.986], [6.117, 8.424, 9.634], [3.787, 3.706, 18.831], [8.818, 5.374, 20.862], [9.204, 1.82, 20.805], [10.063, 5.38, 24.516], [2.006, 5.386, 24.556], [7.574, 3.637, 22.748], [2.733, 1.885, 19.069], [0.858, 0.13, 24.136], [8.958, 8.863, 20.924], [10.1, 3.629, 22.559], [2.007, 8.879, 24.556], [2.908, 7.082, 19.267], [4.807, 5.392, 24.498], [10.245, 10.358, 20.46], [3.438, 8.884, 23.021], [10.146, 3.807, 20.476], [2.322, 5.17, 19.126], [3.635, 9.02, 20.886], [4.809, 1.891, 24.499], [0.823, 5.558, 20.427], [10.1, 7.131, 22.56], [4.848, 7.136, 22.539], [2.203, 7.016, 15.341], [6.08, 5.726, 19.877], [8.691, 5.387, 23.044], [1.31, 5.418, 17.453], [8.69, 1.887, 23.043], [0.858, 7.132, 24.138], [7.576, 7.139, 22.748], [6.099, 0.14, 24.131], [4.807, 8.889, 24.495], [2.421, 9.072, 19.071], [0.859, 3.631, 24.138], [2.32, 0.132, 22.738], [4.848, 3.635, 22.543], [3.817, 0.176, 18.958], [6.902, 6.16, 14.253], [1.063, 8.82, 20.788], [6.1, 3.638, 24.131], [5.729, 9.901, 16.177], [6.522, 3.449, 18.881], [7.247, 5.389, 24.56], [3.768, 1.988, 20.86], [2.322, 3.635, 22.741], [10.063, 8.888, 24.515], [10.179, 7.25, 20.412], [2.336, 9.362, 16.994], [2.009, 1.881, 24.556], [4.716, 8.343, 18.341], [6.1, 7.139, 24.128], [3.759, 5.3, 20.903], [9.421, 8.994, 16.418], [4.821, 7.312, 20.32], [7.713, 5.256, 18.771], [1.259, 0.465, 19.243], [3.439, 1.884, 23.024], [7.25, 1.891, 24.566], [7.572, 0.141, 22.749], [5.102, 3.726, 20.38], [7.247, 8.89, 24.562], [3.438, 5.386, 23.023], [5.196, 0.051, 20.497], [2.319, 7.134, 22.736], [8.69, 8.89, 23.042], [1.15, 9.47, 14.549], [1.337, 3.237, 19.64], [6.126, 8.82, 20.564], [4.847, 0.137, 22.542], [10.067, 1.881, 24.512], [10.098, 0.128, 22.557], [0.82, 5.615, 15.525], [7.68, 1.856, 19.302], [0.524, 3.534, 15.672], [8.981, 3.571, 18.855], [10.097, 8.562, 12.948], [7.097, 2.47, 13.471], [6.909, 0.035, 14.084], [2.122, 3.009, 15.655], [3.853, 8.835, 14.464], [0.244, 8.454, 18.632], [9.1, 8.769, 17.977], [6.381, 1.824, 20.799], [6.381, 0.389, 18.681], [7.774, 8.481, 13.456], [8.735, 1.403, 15.198], [9.044, 0.023, 18.686], [2.994, 4.384, 15.328], [5.919, 9.422, 17.718], [7.314, 8.46, 17.804], [4.081, 5.944, 13.727], [0.266, 0.544, 16.326], [2.467, 8.74, 15.345], [8.927, 6.929, 18.785], [2.388, 2.056, 17.05]]}, "structure_after_r2SCAN": {"cell_angstrom": [10.5, 10.5, 30.0], "elements": "Si O O O O O Si O O O O O Si Si O Si O O O Si O O O Si O Si Si Si O O Si Si O Si Si Si O O O Si Si O Si O O Si O O O O O Si O Si O O O O Si O Si O Si O O O O O O O O O O O O O O O Hf Hf O O O O O Hf Hf Hf Hf O O O O O O O Hf O Hf Hf O Hf O Hf Hf O O O O O Hf O O O O O O Hf O O O Hf O O Hf Hf O Hf O O Hf O Hf Hf O Hf O O O O O O Hf Hf O O Sr O Sr V O O V O O O O O O V O Sr Sr V O O", "tags": "1101111100111111100001001000011101100010000010000010101010100010111001111112221212212121112122112122222122211121121221121211111222122122111222111111111111111111111111", "positions_angstrom": [[10.052, 1.41, 11.993], [1.182, 5.414, 13.271], [5.498, 1.942, 8.003], [8.353, 6.59, 11.852], [9.123, 0.23, 12.462], [3.725, 7.749, 10.337], [2.551, 6.803, 9.668], [3.727, 1.439, 12.552], [8.62, 5.064, 6.904], [3.021, 6.167, 8.21], [2.073, 2.327, 14.147], [7.663, 4.059, 11.306], [5.125, 8.425, 10.841], [6.456, 3.341, 12.167], [9.517, 6.69, 15.012], [8.705, 2.852, 14.171], [5.22, 4.269, 12.443], [2.45, 4.68, 6.001], [6.457, 4.384, 8.232], [3.416, 8.642, 6.465], [3.221, 0.674, 7.643], [8.339, 5.797, 9.405], [1.993, 8.897, 7.261], [6.089, 3.212, 7.181], [8.751, 4.343, 14.796], [8.752, 9.887, 7.526], [2.376, 6.126, 6.695], [6.188, 8.374, 8.016], [5.011, 3.895, 6.178], [3.834, 1.416, 10.057], [1.181, 4.844, 11.77], [4.71, 1.034, 11.354], [9.232, 0.253, 6.226], [8.64, 5.281, 10.908], [8.138, 5.809, 15.128], [0.744, 7.982, 7.787], [3.233, 3.182, 7.996], [9.786, 8.64, 7.698], [1.174, 7.624, 9.333], [7.53, 5.58, 8.02], [8.826, 3.444, 6.805], [0.48, 1.343, 7.844], [0.002, 1.269, 6.284], [3.533, 9.895, 5.434], [2.226, 5.768, 10.869], [3.462, 3.5, 6.397], [7.404, 2.807, 6.334], [4.726, 8.61, 7.398], [8.807, 0.345, 8.845], [3.287, 2.171, 5.49], [5.761, 7.443, 11.995], [3.953, 1.818, 8.545], [1.142, 0.967, 12.1], [2.821, 0.724, 6.037], [1.95, 3.406, 11.747], [9.991, 2.781, 5.877], [6.071, 1.882, 11.428], [9.069, 2.975, 8.347], [7.213, 7.259, 12.81], [6.768, 6.92, 7.598], [9.789, 1.638, 8.904], [0.836, 6.633, 6.857], [2.231, 2.039, 12.566], [7.237, 9.408, 7.352], [4.96, 9.928, 11.414], [10.052, 1.926, 10.442], [10.22, 4.921, 11.065], [3.229, 7.18, 5.784], [1.272, 0.677, 5.523], [7.536, 5.928, 16.599], [9.814, 2.736, 12.96], [6.158, 8.506, 9.614], [3.948, 4.278, 18.512], [8.968, 5.982, 20.496], [9.396, 2.406, 20.458], [10.209, 5.975, 24.187], [2.152, 5.981, 24.226], [7.72, 4.233, 22.418], [2.951, 2.44, 18.753], [1.004, 0.725, 23.807], [9.053, 9.454, 20.63], [10.247, 4.224, 22.23], [2.153, 9.474, 24.226], [3.062, 7.66, 18.995], [4.954, 5.987, 24.168], [10.359, 10.909, 20.076], [3.585, 9.48, 22.692], [10.33, 4.386, 20.141], [2.471, 5.755, 18.837], [3.809, 9.62, 20.559], [4.955, 2.486, 24.17], [0.94, 6.163, 20.073], [10.246, 7.727, 22.23], [4.995, 7.732, 22.209], [1.822, 7.49, 14.783], [6.22, 6.296, 19.649], [8.837, 5.982, 22.714], [1.386, 6.072, 17.221], [8.837, 2.483, 22.714], [1.005, 7.727, 23.808], [7.722, 7.734, 22.418], [6.245, 0.735, 23.802], [4.954, 9.484, 24.166], [2.495, 9.602, 18.871], [1.006, 4.226, 23.809], [2.466, 0.727, 22.408], [4.994, 4.23, 22.213], [4.081, 0.627, 18.559], [6.966, 6.188, 14.032], [1.196, 9.365, 20.554], [6.247, 4.234, 23.801], [5.272, 10.784, 15.973], [6.68, 4.061, 18.607], [7.394, 5.984, 24.231], [3.97, 2.51, 20.513], [2.469, 4.23, 22.411], [10.21, 9.483, 24.186], [10.252, 7.872, 20.079], [2.441, 9.611, 16.813], [2.156, 2.476, 24.226], [4.985, 8.724, 17.949], [6.247, 7.734, 23.798], [3.886, 5.863, 20.583], [9.657, 9.367, 16.083], [4.992, 7.917, 19.982], [7.845, 5.814, 18.544], [1.483, 1.057, 18.99], [3.586, 2.479, 22.694], [7.397, 2.486, 24.236], [7.718, 0.736, 22.42], [5.258, 4.33, 20.068], [7.394, 9.486, 24.232], [3.585, 5.982, 22.694], [5.407, 0.684, 20.215], [2.466, 7.73, 22.407], [8.836, 9.485, 22.712], [1.509, 10.1, 14.375], [1.517, 3.802, 19.282], [6.294, 9.441, 20.176], [4.993, 0.733, 22.213], [10.214, 2.476, 24.182], [10.245, 0.723, 22.227], [0.834, 5.862, 15.338], [7.874, 2.447, 18.97], [0.76, 3.782, 15.868], [9.159, 4.18, 18.531], [10.152, 8.75, 13.438], [7.198, 2.716, 13.513], [7.08, 0.202, 14.188], [2.35, 3.376, 15.485], [4.044, 8.872, 14.36], [0.225, 9.225, 18.48], [9.021, 9.343, 17.582], [6.609, 2.426, 20.518], [6.49, 1.111, 18.365], [7.734, 8.602, 13.412], [8.854, 1.678, 15.235], [9.148, 0.657, 18.326], [3.079, 4.862, 15.269], [5.674, 10.251, 17.44], [7.348, 9.573, 17.118], [4.007, 6.086, 13.341], [0.494, 0.972, 16.235], [2.591, 9.06, 15.139], [8.868, 7.668, 18.412], [2.857, 2.332, 16.729]]}, "run_times": ["melt and quench of 2 cells with the learned potential PET-MAD, 64 runs (166 atoms): 2,007 to 5,670 s each on 4 vCPUs (AMD EPYC, Intel Xeon).", "r²SCAN relaxation, 128 runs (166 atoms): 115 to 1,144 s each on 16 vCPUs (AMD EPYC, Intel Xeon).", "HSE06 single point, 4 runs (166 atoms): 723 to 1,045 s each on 16 vCPUs (AMD EPYC, Intel Xeon)."]}